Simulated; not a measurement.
{"formula": "Zn2Mn3O8", "space_group": "C2/m", "property": "lattice thermal conductivity", "of": {"temperature_K": 300}, "method": {"name": "the phonons' Boltzmann equation with three-phonon, four-phonon and isotope scattering but none by spins, and wave-like tunnelling between branches, on forces from r²SCAN+U", "program": "The DFT code, phono3py 4.13 and FourPhonon 1.3, with our own scripts for the force constants", "known_error": "In our test of r²SCAN near 300 K on 44 crystals that are bonded in three dimensions, it lay typically 13% above single crystals' measured values and 50% above polycrystals', and one in ten was off by a factor of 2. None of those was a metal or a magnet, or held hydrogen."}, "notes": ["The conductivity is a mean over directions, for the perfect lattice as it is at 0 K, whether or not that survives to this temperature.", "The force constants were fitted to the forces in 108 randomly displaced supercells, with Born charges found by perturbation theory with PBEsol+U, on the crystal as relaxed in that, with a U of 3.9 eV on Mn.", "The forces are those of the ferromagnetic state that was calculated, at 0 K. Heat that the spins carry is left out, and so is their scattering of phonons. That scattering would lower the lattice's part, above all where the spins are disordered. In our test at 300 K, MnF₂, MnO and MnTe, and NiO and Fe₂O₃ with a U, came out at 0.7 to 1.4 times their measured conductivities, but Cr₂O₃ at 3.4 times.", "The strongest bonds set the cubic forces' share, which says little of a loosely held atom.", "The carriers' medians are weighted by the heat that each mode carries, and that of the free path needn't be the product of the other two. These medians follow whichever modes still carry the heat, so more scattering can raise them.", "Branches are counted from the lowest at each wavevector.", "The phonons' mesh has 630 wavevectors, and a listed mode's share of the heat is that of all its equivalent wavevectors together. The modes nearest Γ also stand for the longer waves that the mesh misses, so their shares, and those of the lowest frequencies, depend on the mesh.", "Tunnelling between branches is in the conductivity, and is left out of the shares of the heat and of the medians.", "The crystal is taken as perfectly ordered, and any mixing of its elements on one kind of site, as in a solid solution, would usually lower the conductivity, and greatly if their masses differ widely.", "An element's sites are numbered in the order in which the structure lists them.", "The heat capacity and the diffusivity too are the vibrations' alone.", "Wavevectors q are in the reciprocal axes of the conventional cell.", "The remaining notes are on the crystal's structure and ground state.", "In our tests on oxides, the gap in r²SCAN with a U missed measured ones by 0.5 eV on average, and was about as often too wide as too narrow.", "r²SCAN+U can choose the wrong magnetic order, or give one to a crystal that really has none."], "caution": "The crystal's structure or ground state is in some doubt; see the notes after the results.", "structure": {"cell": {"a": 9.71, "b": 5.685, "c": 4.921, "beta": 101.6}, "sites": [["Zn", "4i", 0.2929, 0, 0.9021], ["Mn", "2a", 0, 0, 0], ["Mn", "4h", 0, 0.2551, 0.5], ["O", "4i", 0.1007, 0, 0.3684], ["O", "4i", 0.3943, 0, 0.6003], ["O", "8j", 0.115, 0.227, 0.865]], "relaxed_in": "r²SCAN+U (U = 1.7 eV on Mn)", "starting_structure": "a calculated one from the Open Quantum Materials Database"}, "values": {"conductivity_W_per_m_K": 13, "conductivity_by_axis_W_per_m_K": {"a": 10, "b": 12, "c": 17}, "isotopically_pure_conductivity_W_per_m_K": 13, "conductivity_in_100_nm_grains_W_per_m_K": 7.1, "conductivity_by_axis_within_one_100_nm_grain_W_per_m_K": {"a": 4.6, "b": 7.6, "c": 9.0}, "frequency_below_which_heat_is_carried_in_100_nm_grains_cm-1": {"50%": 91, "90%": 304}, "percent_of_heat_by_the_lowest_three_branches_in_100_nm_grains": 71, "lattice_thermal_diffusivity_mm2_per_s": 4.5, "isochoric_heat_capacity_MJ_per_m3_K": 2.93, "heat_carriers": {"median_free_path_nm": 76, "median_speed_km_per_s": 4.1, "median_lifetime_ps": 16, "percent_of_heat_capacity_that_carries_half_the_heat": 0.53}, "frequency_below_which_heat_is_carried_cm-1": {"50%": 68, "90%": 220}, "percent_of_heat_by_frequency_cm-1": {"0 to 50": 27, "50 to 100": 49, "100 to 150": 10, "150 to 200": 3, "200 to 250": 3, "250 to 300": 3, "300 to 350": 1, "over 350": 4}, "percent_of_heat_by_branch": {"1": 26, "2": 35, "3": 22, "4": 1, "5": 1, "6": 1, "7 to 39": 13}, "modes_that_carry_the_most_heat": [{"branch": 1, "at": "q = (0, 0, 1/9)", "equivalent_wavevectors": 2, "frequency_cm-1": 24, "speed_km_per_s": 4.2, "lifetime_ps": 170, "percent_of_heat": 4.0}, {"branch": 2, "at": "q = (1/5, 0, 0)", "equivalent_wavevectors": 2, "frequency_cm-1": 18, "speed_km_per_s": 3.1, "lifetime_ps": 290, "percent_of_heat": 3.5}, {"branch": 3, "at": "q = (0, 0, 1/9)", "equivalent_wavevectors": 2, "frequency_cm-1": 58, "speed_km_per_s": 7.4, "lifetime_ps": 46, "percent_of_heat": 3.5}, {"branch": 3, "at": "q = (0, 1/7, 0)", "equivalent_wavevectors": 2, "frequency_cm-1": 66, "speed_km_per_s": 7.4, "lifetime_ps": 37, "percent_of_heat": 3.3}, {"branch": 3, "at": "q = (1/5, 0, 0)", "equivalent_wavevectors": 2, "frequency_cm-1": 48, "speed_km_per_s": 6.7, "lifetime_ps": 55, "percent_of_heat": 3.1}, {"branch": 2, "at": "q = (0, 1/7, 1/9)", "equivalent_wavevectors": 4, "frequency_cm-1": 50, "speed_km_per_s": 4.2, "lifetime_ps": 58, "percent_of_heat": 2.6}, {"branch": 2, "at": "q = (1/5, 0, −1/9)", "equivalent_wavevectors": 2, "frequency_cm-1": 33, "speed_km_per_s": 4.1, "lifetime_ps": 110, "percent_of_heat": 2.5}, {"branch": 1, "at": "q = (1/5, 1/7, 0)", "equivalent_wavevectors": 4, "frequency_cm-1": 40, "speed_km_per_s": 3.9, "lifetime_ps": 60, "percent_of_heat": 2.3}], "heat_capacity_weighted_anharmonic_linewidth_percent_of_frequency": 1.5, "cubic_forces_at_classical_thermal_displacements_percent_of_harmonic": 14, "four_phonon_percent_of_heat_carrying_phonons_scattering": 8, "tunnelling_percent_of_conductivity": 3}, "ground_state": {"method": "r²SCAN+U", "program": "dft", "energy_above_hull_meV_per_atom": 10, "magnetic_order": "ferromagnetic", "kind_of_order_is_decided_in_this_method": false}, "notes_on_the_results": {"notes": ["The conductivity would be 8% higher without four-phonon scattering, and 1% lower in the relaxation-time approximation.", "Our own correction for the longest sound waves, which phono3py's mesh samples poorly, gives 16% of the conductivity.", "The grains' walls are taken to scatter every phonon. The conductivity in grains includes 0.39 W/(m K) of tunnelling, which was calculated again with the walls' scattering added to the modes' widths. The values by axis within one grain include tunnelling.", "By the fitted force constants, the lowest optical mode at Γ is 134 cm⁻¹, with 98% of its kinetic energy on Zn; and the lowest mode of the waves that double the cell, at the zone-boundary point q = (1, 0, 0), is 46 cm⁻¹, moving the atoms mostly along b, with 56% of its kinetic energy on Mn (37% on Mn2 and 18% on Mn1) and 38% on O (17% on O3 and 11% on O2). A mode can be low because its atoms are heavy, so these shares needn't show which atom is held most loosely.", "A separate calculation of its harmonic spectrum, by frozen waves, found no imaginary mode at its own wavevectors.", "The remaining notes are on the crystal's structure and ground state.", "The crystal lies 10 meV per atom above another structure of this formula, one built by analogy with a form of Co₂Mn₃O₈, in space group Pmn2_1.", "The magnetic order is undecided, since the lowest states are too close to rank with confidence.", "The gap depends on the order: in r²SCAN+U and on the same k-points, another state, with opposed spins and no net moment, has a gap that is 0.11 eV wider."]}, "run_times": {"this_property": ["Drawing of randomly displaced supercells: 2 s on 4 vCPUs (AMD EPYC).", "r²SCAN+U single point, 112 runs (spin-polarised): from 12 s (39 atoms, 16 k-points) to 41 s (65 atoms, 16 k-points) on 16 vCPUs (AMD EPYC), summing to 42 min.", "PBEsol+U single point, 2 runs (13 atoms, spin-polarised): 12 s (64 k-points) and 25 s (288 k-points) on 4 vCPUs (AMD EPYC).", "PBEsol+U relaxation (13 atoms, 64 k-points, spin-polarised, 5 steps): 13 s on 4 vCPUs (AMD EPYC).", "PBEsol+U single point with band energies, 3 runs (13 atoms, 288 k-points, spin-polarised): from 10 s (bands at 51 k-points) to 19 s (bands at 142 k-points) on 16 vCPUs (AMD EPYC), summing to 39 s.", "PBEsol+U DFPT permittivity and Born charges with their ground state (13 atoms, 180 k-points, further k-points of its own for the field's response, spin-polarised): 42 s on 16 vCPUs (AMD EPYC).", "phono3py and FourPhonon, phonon Boltzmann transport with three-phonon scattering and randomly sampled four-phonon processes, after a fit of force constants to given forces (13 atoms, 630 three-phonon q-points): 6.1 min on 16 vCPUs (Intel Xeon).", "Together these used 13 vCPU-hours."]}}